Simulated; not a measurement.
{"formula": "KFeSe2", "space_group": "C2/c", "property": "lattice thermal conductivity", "of": {"temperature_K": 600}, "method": {"name": "the phonons' Boltzmann equation with three-phonon, four-phonon and isotope scattering but none by spins, and wave-like tunnelling between branches, on forces from r²SCAN+rVV10", "program": "The DFT code, phono3py 4.13 and FourPhonon 1.3, with our own scripts for the force constants", "known_error": "In our tests near 300 K, some in PBEsol, crystals that were too anharmonic for this method or had imaginary modes came out at 0.3 to 4 times the measured value."}, "notes": ["The crystal is taken as perfectly ordered, and any mixing of its elements on one kind of site, as in a solid solution, would usually lower the conductivity, and greatly if their masses differ widely.", "The forces are those of the antiferromagnetic state that was calculated, at 0 K. Heat that the spins carry is left out, and so is their scattering of phonons. That scattering would lower the lattice's part, above all where the spins are disordered. In our test at 300 K, MnF₂, MnO and MnTe, and NiO and Fe₂O₃ with a U, came out at 0.7 to 1.4 times their measured conductivities, but Cr₂O₃ at 3.4 times.", "Wavevectors q are in the reciprocal axes of the conventional cell. After ≡ comes the shortest equivalent one.", "The remaining notes are on the crystal's structure and ground state.", "Without a U, the gap in r²SCAN+rVV10 of a compound with moments on an open d shell can be several times too narrow.", "r²SCAN+rVV10 can choose the wrong magnetic order, or give one to a crystal that really has none."], "caution": "Some of these results are doubtful; see the notes after them.", "structure": {"cell": {"a": 7.244, "b": 11.594, "c": 5.636, "beta": 113.94}, "sites": [["K", "4e", 0, 0.1382, 0.25], ["Fe", "4e", 0, 0.5037, 0.25], ["Se", "8f", 0.2027, 0.3855, 0.1116]], "relaxed_in": "r²SCAN+rVV10", "starting_structure": "a calculated one from the Materials Project"}, "values": {"conductivity_W_per_m_K": null}, "ground_state": {"method": "r²SCAN+rVV10", "program": "dft", "energy_above_hull_meV_per_atom": 0, "magnetic_order": "antiferromagnetic"}, "notes_on_the_results": {"notes": ["The conductivity isn't settled, since in displacements as large as thermal motion's at 600 K the cubic forces are 31.9% of the harmonic ones, and we trust force constants of the lattice at rest only up to 30%. The fitted force constants give no imaginary phonon.", "Its phonons' widths are on average 8.5% of their frequencies, where we trust this perturbation theory only up to 8%. Without four-phonon scattering, whose calculated rates are unsure once they are so high, the mean width would be 4.6%. The solution itself came to 0.61 W/(m K), as a mean over directions. That and the figures below may be far off, and count as no values. In our tests, crystals that were too anharmonic mostly came out at 0.4 to 0.9 times their measured conductivities, but CuI at 4 times. The force constants were fitted to the forces in 178 randomly displaced supercells, with Born charges found by perturbation theory with PBEsol+U, on the crystal as relaxed in that, with a U of 3.5 eV on Fe.", "By direction, the solution came to 0.48 W/(m K) along a, 0.34 along b and 1.10 along c, and its principal values are 0.34, 0.39 and 1.10. The lowest lies along b.", "The heat capacity is 1.51 MJ/(m³ K). In displacements as large as classical thermal motion's, the cubic forces are 32% of the harmonic ones. The strongest bonds set that figure, which says little of a loosely held atom. Over all the modes, most of which carry little heat, the phonons' widths are on average 8.5% of their frequencies, and would be 4.6% without four-phonon scattering. Four-phonon collisions make 28% of the scattering of those that carry the heat.", "Half of the heat is carried by phonons below 39 cm⁻¹, and nine tenths below 215, in a spectrum that reaches 311 and whose widest gap runs from 155 to 171. Half is carried by free paths of over 3.8 nm, in modes that hold 2.2% of the heat capacity. Half is carried by phonons that are faster than 1.6 km/s, and half by those that live longer than 1.9 ps. These medians follow whichever modes still carry the heat, so more scattering can raise them. Those figures are of the mean over directions. In the worst one, half of the heat is carried by modes that hold 0.39% of the heat capacity, and the carriers' velocities have a median component that way of 1.1 km/s, and their lifetimes a median of 3.1 ps. In the best, those are 2.7%, 1.4 km/s and 1.4 ps.", "By frequency, in steps of 50 cm⁻¹ from zero, the shares of the heat are 58, 21, 7, 3, 2 and 8%, with 1% above 300. By branch, counted from the lowest at each wavevector, the first 6 carry 23, 17, 20, 10, 3 and 3%, and the other 18 together 24%.", "These are the 8 modes with the largest shares of the heat on this mesh of 1,170 wavevectors, each with its number of equivalent wavevectors, its frequency, speed and lifetime, and their joint share: branch 3 at q = (0, 1/5, 1/13), ×4, 22 cm⁻¹, 3.4 km/s, 7.5 ps, 1.9%; branch 3 at q = (1/9, 0, 0), ×2, 16 cm⁻¹, 2.8 km/s, 19 ps, 1.9%; branch 3 at q = (0, 0, 1/13), ×2, 20 cm⁻¹, 4.0 km/s, 9.7 ps, 1.7%; branch 1 at q = (0, 0, 1/13), ×2, 6 cm⁻¹, 1.5 km/s, 45 ps, 1.1%; branch 2 at q = (1/9, 1/5, 0), ×4, 14 cm⁻¹, 2.5 km/s, 7.8 ps, 1.1%; branch 1 at q = (0, 1/5, 0), ×2, 6 cm⁻¹, 0.96 km/s, 80 ps, 1.1%; branch 3 at q = (1/9, 0, −1/13), ×2, 20 cm⁻¹, 3.6 km/s, 6.3 ps, 1.0%; branch 3 at q = (0, 1/5, 0), ×2, 17 cm⁻¹, 2.9 km/s, 7.7 ps, 0.9%. The modes nearest Γ also stand for the longer waves that the mesh misses, so their shares, and those of the lowest frequencies, depend on the mesh. The four-phonon rates are sampled at random, so the lifetime and share of a mode that is scattered mostly that way can be far off.", "It would be 42% higher without four-phonon scattering, the same with one isotope of each element, and 1% lower by relaxation times, which treat every collision as resisting the flow. Tunnelling between modes gives 22% of it, or 0.13 W/(m K), which is left out of the shares of the heat above. Our own correction for the longest sound waves, which phono3py's mesh samples poorly, gives 7% of the conductivity. In grains of 100 nm, whose walls scatter every phonon, it is 0.57 W/(m K), or 93% as much. That includes 0.13 W/(m K) of tunnelling, which was calculated again with the walls' scattering added to the modes' widths. Of the heat in those grains, tunnelling aside, half is carried below 42 cm⁻¹ and nine tenths below 246, and the lowest three branches carry 57%. With tunnelling, the conductivity within such a grain is 0.45 W/(m K) along a, 0.31 along b and 1.04 along c. Tunnelling isn't calculated again for the mean values without four-phonon scattering and with one isotope of each element, but is held at 0.13 W/(m K).", "By the fitted force constants, the lowest optical mode at Γ is 39 cm⁻¹, with 90% of its kinetic energy on Se and 10% on K; and the lowest mode of the waves that double the cell, at the zone-boundary point q = (1, 0, 0) ≡ (0, 1, 0), is 19 cm⁻¹, with 66% of its kinetic energy on Se, 24% on Fe and 11% on K. Under 40 cm⁻¹ the fit can be off by tens of cm⁻¹, and can hide a weak instability. A mode can be low because its atoms are heavy, so these shares needn't show which atom is held most loosely.", "At 600 K its phonons are strongly damped. Heat then also shifts their frequencies, which is left out, and can change the value by a third or more.", "A separate calculation of its harmonic spectrum, by frozen waves, found no imaginary mode at its own wavevectors."]}, "run_times": {"this_property": ["Drawing of randomly displaced supercells: 1 s on 4 vCPUs (AMD EPYC).", "r²SCAN+rVV10 single point, 182 runs (spin-polarised): from 9 s (24 atoms, 12 k-points) to 39 s (40 atoms, 16 k-points) on 16 vCPUs (AMD EPYC), summing to 62 min.", "PBEsol+U single point, 3 runs (8 atoms, spin-polarised): from 12 s (48 k-points) to 30 s (200 k-points) on 4 vCPUs (AMD EPYC), summing to 72 s.", "PBEsol+U relaxation (8 atoms, 96 k-points, spin-polarised, 5 steps): 13 s on 16 vCPUs (AMD EPYC).", "PBEsol+U single point with band energies, 2 runs (8 atoms, 200 k-points, spin-polarised): 18 s (bands at 64 k-points) and 34 s (bands at 185 k-points) on 16 vCPUs (AMD EPYC).", "PBEsol+U DFPT permittivity and Born charges with their ground state (8 atoms, 105 k-points, further k-points of its own for the field's response, spin-polarised): 60 s on 16 vCPUs (AMD EPYC).", "phono3py and FourPhonon, phonon Boltzmann transport with three-phonon scattering and randomly sampled four-phonon processes, after a fit of force constants to given forces (8 atoms, 1,170 three-phonon q-points): 4.4 min on 16 vCPUs (Intel Xeon).", "Together these used 18 vCPU-hours."]}}